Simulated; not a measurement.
{"formula": "C9H19NO7", "space_group": "P1", "property": "Bader charges", "method": {"name": "r²SCAN+rVV10, with Bader's analysis of the density", "program": "our DFT code", "known_error": "In our tests on over 100 crystals, our DFT code's and VASP's mean charges of an element differed by 0.01 e in the median, and by about 0.3 e at most, in perchlorates, where our DFT code's match a calculation with all the electrons."}, "notes": ["Sites are numbered by element in the order of the structure's list, and are given only where an element's atoms differ by 0.05 e or more.", "A Bader charge is not an oxidation state: in a salt it's usually smaller, and in an alloy it also counts how the atoms share the space.", "Our own script averages the atoms' charges, and gives any maximum of the density on a bond between two like atoms of a non-metal or metalloid to those atoms.", "The remaining notes are on the crystal's structure and ground state.", "In a crystal of molecules, the gap in r²SCAN+rVV10 was typically 35 to 45% narrower than by G₀W₀ in our tests."], "values": {"mean_charges_e": {"C": 0.67, "H": 0.19, "O": -1.23, "N": -1.04}, "charges_of_unlike_sites_e": {"C1": 0.24, "C2": 0.56, "C3": 0.23, "C4": 0.51, "C5": 1.69, "C6": 1.74, "C7": 0.23, "C8": 0.24, "C9": 0.56, "H1": 0.05, "H2": 0.09, "H3": 0.08, "H4": 0.08, "H5": 0.08, "H6": 0.6, "H7": 0.01, "H8": 0.66, "H9": 0.64, "H10": 0.62, "H11": 0.08, "H12": 0.09, "H13": 0.09, "H14": 0.09, "H15": 0.06, "H16": 0.09, "H17": 0.08, "H18": 0.09, "H19": 0.1, "O1": -1.17, "O2": -1.25, "O3": -1.25, "O4": -1.2, "O5": -1.28, "O6": -1.29, "O7": -1.19}, "mean_basin_volumes_Å3": {"C": 7.1, "H": 4.9, "O": 16.3, "N": 7.3}}, "structure": {"cell": {"a": 6.147, "b": 6.681, "c": 7.371, "alpha": 95.43, "beta": 100.37, "gamma": 107.84}, "sites": [["C", "1a", 0, 0, 0], ["C", "1a", 0.0012, 0.3307, 0.4866], ["C", "1a", 0.0071, 0.6296, 0.9623], ["C", "1a", 0.1598, 0.0926, 0.8749], ["C", "1a", 0.1781, 0.5099, 0.4262], ["C", "1a", 0.5808, 0.1468, 0.4765], ["C", "1a", 0.6958, 0.7172, 0.0812], ["C", "1a", 0.7084, 0.718, 0.7528], ["C", "1a", 0.751, 0.313, 0.3947], ["H", "1a", 0.0196, 0.3724, 0.6377], ["H", "1a", 0.1024, 0.0149, 0.1401], ["H", "1a", 0.069, 0.0609, 0.7282], ["H", "1a", 0.1163, 0.6691, 0.1027], ["H", "1a", 0.1174, 0.6653, 0.8617], ["H", "1a", 0.1833, 0.1649, 0.4041], ["H", "1a", 0.217, 0.2661, 0.9208], ["H", "1a", 0.2773, 0.821, 0.4318], ["H", "1a", 0.4399, 0.0691, 0.7979], ["H", "1a", 0.5673, 0.1579, 0.1482], ["H", "1a", 0.6056, 0.5491, 0.7254], ["H", "1a", 0.5748, 0.8066, 0.0595], ["H", "1a", 0.6047, 0.5464, 0.0571], ["H", "1a", 0.5966, 0.8168, 0.7423], ["H", "1a", 0.7262, 0.465, 0.4362], ["H", "1a", 0.8029, 0.7665, 0.2227], ["H", "1a", 0.8231, 0.7519, 0.6549], ["H", "1a", 0.8939, 0.4641, 0.9344], ["H", "1a", 0.8764, 0.086, 1.0075], ["O", "1a", 0.0374, 0.1355, 0.4459], ["O", "1a", 0.1567, 0.696, 0.4742], ["O", "1a", 0.3232, 0.4775, 0.3445], ["O", "1a", 0.3563, 0.0205, 0.8968], ["O", "1a", 0.4233, -0.0012, 0.3598], ["O", "1a", 0.6069, 0.1732, 0.6503], ["O", "1a", 0.7168, 0.2702, 0.1998], ["N", "1a", 0.8543, 0.7664, 0.9467]], "relaxed_in": "r²SCAN+rVV10", "starting_structure": "a measured one from the Crystallography Open Database"}, "ground_state": {"method": "r²SCAN+rVV10", "program": "our DFT code", "energy_above_hull_meV_per_atom": 165, "magnetic_order": "none"}, "run_times": {"this_property": ["Our DFT code, r²SCAN+rVV10 single point with Bader charges (36 atoms, 144 k-points): 21 s on 16 vCPUs (AMD EPYC)."]}}